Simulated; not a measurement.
{"formula": "MnZn8", "space_group": "I4/mmm", "property": "magnetic moments under pressure", "method": {"name": "r²SCAN, from cells of slightly less and more volume with the shape and atoms relaxed, at 0 K", "program": "dft", "known_error": "In our tests of r²SCAN on three strongly magnetic metals, the net moment's fall with pressure was within 12% of the measured one in two of them, but three times too small in YFe₂, and in 29 crystals whose d ln m/d ln V was 1 or more, another meta-GGA found no magnetic order in half, and typically differed by a factor of two in the rest."}, "notes": ["The remaining notes are on the crystal's structure and ground state.", "r²SCAN can give a metal moments that are too large, or that the real one lacks, and can choose the wrong order."], "caution": "The crystal's structure or ground state is in some doubt; see the notes after the results.", "structure": {"cell": {"a": 8.109, "c": 3.85}, "sites": [["Mn", "2a", 0, 0, 0], ["Zn", "8h", 0.3327, 0.3327, 0], ["Zn", "8i", 0.3345, 0, 0]], "relaxed_in": "r²SCAN", "starting_structure": "a calculated one from the Alexandria database"}, "values": {"log_moment_slope_with_log_volume": 0.7, "hydrostatic_bulk_modulus_GPa": 90.6}, "ground_state": {"method": "r²SCAN", "program": "dft", "energy_above_hull_meV_per_atom": 24, "magnetic_order": "antiferromagnetic"}, "notes_on_the_results": {"notes": ["With 2% less and more volume (steps of 0.02 in ln V), and the shape and atoms relaxed, in the same magnetic order, the pressure changes by +1.91 and −1.72 GPa, which is a bulk modulus of 90.6 GPa. Each 1% of volume changes a by 0.34% and c by 0.32%.", "The integral of the spin density's size, which is 0.49 μB per atom, changes by −1.42% when squeezed and by +1.37% when stretched, so d ln m/d ln V is 0.70.", "The remaining notes are on the crystal's structure and ground state.", "A non-collinear magnetic order, of which none was calculated, is likely to be lower.", "In its magnetic order, a distortion strains the crystal by up to 0.7% and shifts atoms by up to 0.01 Å, which is averaged out in the structure that is given."]}, "run_times": {"this_property": ["r²SCAN relaxation in a fixed cell, 9 runs (36 atoms, 180 k-points, spin-polarised): from 68 s (1 step) to 2.6 min (3 steps) on 16 vCPUs, summing to 18 min."]}}